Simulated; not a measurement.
{"formula": "Nb3CSe3", "space_group": "P2_1/m", "property": "relaxed structure and formation energy", "method": {"name": "r²SCAN", "program": "dft", "known_error": "On compounds other than oxides and halides in our tests, it missed measured formation enthalpies by 0.06 eV per atom and volumes by 1.6% on average. Its competing phases and elements may have used any of our builds. Put on one zero, their energies agreed within 0.13 meV per atom in nine of ten, but about one magnetic run in fifty ended in another state."}, "notes": ["A learned potential took the relaxation's first steps, and DFT finished it. No distortion of lower symmetry was looked for, except any that an order of spins or orbitals brings, so the crystal may be unstable against one.", "The hull is built from a list of measured and predicted phases of these elements, in the same method. Most of those were relaxed by a learned potential and then loosely by DFT, which in a few left the potential's cell as it was.", "In our tests the cohesive energies of 22 transition metals missed by 0.4 eV per atom on average, and a compound carries its elements' errors in proportion.", "The states at the Fermi level are averaged over about 0.1 eV.", "A label such as Nb1 counts that element's sites, in the structure's order.", "The formation energy is relative to bcc Nb, graphite and trigonal Se.", "Our list of phases has no other structure of this formula, so none was compared."], "structure": {"cell": {"a": 7.32, "b": 3.41, "c": 10.114, "beta": 90.56}, "sites": [["Nb", "2e", 0.0862, 0.25, 0.3943], ["Nb", "2e", 0.1281, 0.25, 0.8269], ["Nb", "2e", 0.694, 0.25, 0.3727], ["C", "2e", 0.11, 0.25, 0.6096], ["Se", "2e", 0.1312, 0.25, 0.1255], ["Se", "2e", 0.6175, 0.25, 0.6261], ["Se", "2e", 0.6173, 0.25, 0.1249]], "relaxed_in": "r²SCAN", "before_relaxation": {"source": "a calculated one from the Alexandria database", "space_group": "P2_1/m", "cell": {"a": 7.403, "b": 3.406, "c": 10.14, "beta": 90.73}, "sites": [["Nb", "2e", 0.0868, 0.25, 0.3947], ["Nb", "2e", 0.125, 0.25, 0.8272], ["Nb", "2e", 0.6941, 0.25, 0.3758], ["C", "2e", 0.1098, 0.25, 0.6103], ["Se", "2e", 0.1342, 0.25, 0.1238], ["Se", "2e", 0.615, 0.25, 0.6293], ["Se", "2e", 0.6183, 0.25, 0.126]]}}, "values": {"formation_energy_eV_per_atom": -0.906, "energy_above_hull_meV_per_atom": 34, "cohesive_energy_eV_per_atom": 5.83, "band_gap_eV": 0.0, "states_at_fermi_level_per_eV_per_atom": 0.34, "unenhanced_sommerfeld_coefficient_mJ_per_K2_per_mol_of_atoms": 0.8, "density_g_per_cm3": 6.94, "volume_Å3_per_atom": 18.03, "magnetic_order": "none", "dimensions_of_bonding": 3, "is_polar": false, "nearest_neighbours_Å": {"Nb–C": 2.18, "Nb–Se": 2.56}, "neighbours": {"Nb1": "3 C (1 at 2.18 and 2 at 2.23 Å), 3 Se (1 at 2.74 and 2 at 2.77 Å) and 5 Nb (1 at 2.88, 2 at 3.02 and 2 at 3.21 Å) [NbC₃Se₃ octahedron, angles 76 to 100°]", "Nb2": "1 C at 2.20 Å, 5 Se (2 at 2.57, 2 at 2.60 and 1 at 3.02 Å) and 6 Nb (2 at 2.96, 2 at 3.21 and 2 at 3.41 Å) [NbCSe₅ octahedron, uneven bonds, angles 79 to 103°]", "Nb3": "2 C at 2.23 Å (99° apart), 4 Se (1 at 2.56, 1 at 2.63 and 2 at 2.85 Å) and 3 Nb (1 at 2.88 and 2 at 2.96 Å) [NbC₂Se₄ octahedron, uneven bonds, angles 74 to 102°]", "C": "6 Nb (1 at 2.18, 1 at 2.20 and 4 at 2.23 Å)", "Se1": "4 Nb (2 at 2.60, 1 at 2.74 and 1 at 3.02 Å)", "Se2": "5 Nb (1 at 2.63, 2 at 2.77 and 2 at 2.85 Å)", "Se3": "3 Nb (1 at 2.56 and 2 at 2.57 Å)"}, "lowest_mixture_of_other_formulas": [{"formula": "Nb2CSe2", "space_group": "P3m1", "share_of_atoms": 0.459, "formation_energy_eV_per_atom": -0.916, "structure_is_from": "our own calculations"}, {"formula": "Nb3Se4", "space_group": "P6_3/m", "share_of_atoms": 0.429, "formation_energy_eV_per_atom": -1.028, "structure_is_from": "the Materials Project"}, {"formula": "Nb6C5", "space_group": "C2/m", "share_of_atoms": 0.112, "formation_energy_eV_per_atom": -0.699, "structure_is_from": "the Materials Project"}], "energy_above_that_mixture_meV_per_atom": 34}, "notes_on_the_results": {"notes": ["Through its 3 C and 3 Se, Nb1 shares edges with 10 Nb, and corners with 6 Nb (Nb–C/Se–Nb 173 to 179°). Through its 1 C and 5 Se, Nb2 shares edges with 8 Nb, and corners with 2 Nb (Nb–C/Se–Nb 173 to 179°). Through its 2 C and 4 Se, Nb3 shares edges with 10 Nb, and corners with 4 Nb (Nb–C/Se–Nb 176°).", "The strongest bonds, judged by their lengths, form a three-dimensional network, which would be layers without the Nb–Se bonds of 3.02 Å or more.", "No lower state came from starting with parallel or opposed spins."]}, "run_times": {"relaxation_and_ground_state": ["The learned potential PET-MAD, first guess at the structure, which DFT may not use (14 atoms): 19 s on 4 vCPUs (AMD EPYC).", "r²SCAN single point, 3 runs (14 atoms): from 13 s (120 k-points, light settings) to 15 s (40 k-points, spin-polarised) on 4 vCPUs (AMD EPYC), summing to 41 s.", "r²SCAN single point, 9 runs: from 8 s (14 atoms, 120 k-points, spin-polarised, light settings) to 39 s (28 atoms, 72 k-points, spin-polarised, light settings) on 16 vCPUs, summing to 2.8 min.", "r²SCAN relaxation (14 atoms, 144 k-points, 7 steps): 23 s on 16 vCPUs (AMD EPYC).", "r²SCAN single point with band energies (14 atoms, 168 k-points, bands at 253 k-points): 22 s on 16 vCPUs (AMD EPYC).", "Together these used 61 vCPU-minutes."]}}